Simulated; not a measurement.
{"formula": "AgC3O2N4H3", "space_group": "P-1", "property": "one free layer's structure and bands, and the energy to peel it off the crystal", "method": {"name": "r²SCAN+rVV10, with HSE06 for the gap that is marked so", "program": "dft", "known_error": "In our tests its exfoliation energies lay within the wide scatter of measurements for three crystals and 35% under the one measurement for a fourth, the gaps of 11 monolayers were on average a fifth narrower than tunnelling spectra give on a substrate (which itself narrows them), and the ionisation energies of three dichalcogenides were within 0.15 eV of the usual values on a substrate, so that with the narrow gaps their affinities came out 0.4 to 0.6 eV too large, while wide-gap BN's ionisation energy was 1.5 eV too small. Those tests were all without HSE06."}, "notes": ["Energies are for each Å² that the layer has in the crystal.", "Here k is in the reciprocal vectors of the layer's cell.", "The layer's values leave out spin–orbit coupling.", "The shortest contact between the crystal's layers is O–H.", "The layer was relaxed with about 14 Å of vacuum between its images, keeping its symmetry, and wasn't tested for distortions or unstable vibrations.", "The space group and the ground state are the bulk crystal's, as are the sizes of the errors in the later notes, though their warnings about the method hold for the layer too.", "The remaining notes are on the crystal's structure and ground state.", "r²SCAN+rVV10 puts Cu's and Ag's filled d levels too high, so such a compound's gap is typically 0.6 to 1.1 eV too narrow, and can close."], "caution": "Some of these results are doubtful; see the notes after them.", "values": {"exfoliation_energy_meV_per_Å2": null, "exfoliation_energy_without_relaxing_the_layer_meV_per_Å2": 29.0, "layer_band_gap_eV": null, "layer_spacing_in_the_crystal_Å": 4.59, "shortest_contact_between_layers_Å": 2.12}, "structure": {"free_layer": {"layer_group_in_its_standard_setting": "p-1", "cell": {"a": 6.52, "b": 7.692, "gamma": 103.12}, "columns": ["element", "x", "y", "height_Å"], "atoms": [["Ag", 0.7083, 0.5383, -0.528], ["Ag", 0.2917, 0.4617, 0.528], ["C", 0.3372, 0.0832, -2.813], ["C", 0.3916, 0.2355, -1.779], ["C", 0.3556, 0.8182, -1.403], ["C", 0.6444, 0.1818, 1.403], ["C", 0.6084, 0.7645, 1.779], ["C", 0.6628, 0.9168, 2.813], ["O", 0.5096, 0.3755, -2.207], ["O", 0.3121, 0.204, -0.639], ["O", 0.6879, 0.796, 0.639], ["O", 0.4904, 0.6245, 2.207], ["N", 0.2544, 0.9121, -2.186], ["N", 0.0486, 0.8337, -2.182], ["N", 0.0286, 0.6946, -1.43], ["N", 0.2167, 0.6808, -0.923], ["N", 0.7833, 0.3192, 0.923], ["N", 0.9714, 0.3054, 1.43], ["N", 0.9514, 0.1663, 2.182], ["N", 0.7456, 0.0879, 2.186], ["H", 0.2173, 0.109, -3.494], ["H", 0.4773, 0.0767, -3.385], ["H", 0.5218, 0.851, -1.179], ["H", 0.4782, 0.149, 1.179], ["H", 0.5227, 0.9233, 3.385], ["H", 0.7827, 0.891, 3.494]], "relaxed_in": "r²SCAN+rVV10"}, "bulk_crystal": {"cell": {"a": 4.994, "b": 7.522, "c": 8.178, "alpha": 110.29, "beta": 100.75, "gamma": 105.26}, "sites": [["Ag", "2i", 0.1118, 0.3371, 0.4572], ["C", "2i", 0.2789, 0.7467, 0.2771], ["C", "2i", 0.3337, 0.6672, 0.8555], ["C", "2i", 0.4525, 0.2267, 0.9501], ["O", "2i", 0.1105, 0.7125, 0.8286], ["O", "2i", 0.4091, 0.5454, 0.7408], ["N", "2i", 0.1611, 0.8622, 0.3782], ["N", "2i", 0.2213, 1.031, 0.3455], ["N", "2i", 0.3675, 1.0204, 0.2302], ["N", "2i", 0.408, 0.8433, 0.1869], ["H", "2i", 0.2782, 0.5991, 0.2662], ["H", "2i", 0.284, 0.0951, 0.9428], ["H", "2i", 0.351, 0.3264, 0.9171]], "relaxed_in": "r²SCAN+rVV10", "starting_structure": "a measured one from the Crystallography Open Database"}}, "ground_state": {"method": "r²SCAN+rVV10", "program": "dft", "energy_above_hull_meV_per_atom": 324, "magnetic_order": "none"}, "notes_on_the_results": {"notes": ["The state of the free layer is in doubt, since its cell was still changing at our limit on its steps. So the relaxed layer's figures are unreliable, and none is given as a value. Its structure is given as its runs left it.", "The layer changes its shape when it's freed, with atoms moving by up to 0.6 Å.", "The layer's gap comes out indirect, with its valence top at k = (0.5, 0) and its conduction bottom at k = (0.5, −0.5), but by under 0.1 eV, too little for the method to settle.", "In HSE06, by the DFT code, at the same positions and without spin–orbit coupling, the layer's gap is 4.84 eV, direct or nearly so. The crystal's gap in HSE06 is 4.69 eV."]}, "run_times": {"this_property": ["r²SCAN+rVV10 single point, 8 runs (26 atoms): from 6 s (54 k-points) to 11 s (12 k-points, cell with vacuum) on 16 vCPUs (AMD EPYC), summing to 64 s.", "r²SCAN+rVV10 relaxation in a fixed cell, 13 runs (26 atoms): from 14 s (9 k-points, cell with vacuum, 10 steps) to 33 s (9 k-points, cell with vacuum, 15 steps) on 16 vCPUs, summing to 4.8 min.", "r²SCAN+rVV10 single point with band energies, 2 runs (26 atoms, 12 k-points, cell with vacuum): 26 s (bands at 68 k-points) and 26 s (bands at 60 k-points) on 16 vCPUs (AMD EPYC).", "HSE06 single point with band energies (26 atoms, 9 k-points, bands at 4 k-points, cell with vacuum): 34 s on 32 vCPUs (AMD EPYC).", "HSE06 single point with band energies (26 atoms, 36 k-points, bands at 5 k-points): 30 s on 16 vCPUs (AMD EPYC).", "Together these used 2.2 vCPU-hours."]}}